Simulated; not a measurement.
{"material": "amorphous SiO₂/largely crystalline HfO₂ with an oxide layer of Tl, at 3.6×10¹⁴ cations/cm²", "family": "thinner and thicker dipole layers between amorphous silica and largely crystalline hafnia", "design": {"dopant": "Tl", "codopant": null, "share": 50, "cations": 4}, "added_cations_1e14_per_cm2": {"Tl": 3.63}, "method": "Learned potentials made this structure. NEP89 quenched the two films, and PET-MAD relaxed them, and then, with every mass set to 25 u, melted the middle of the stack at 5000 K, held it at 3200 K for 4.5 ps, cooled it to 1400 K in 9 ps and then to 100 K, and relaxed it. r²SCAN at 500 eV (PAW, Γ point, dipole correction) then relaxed it for up to 12 steps, towards 0.12 eV/Å. Atoms tagged 0 stayed where the potentials put them, and those tagged 2 moved as one body. The undoped stacks' and crystalline oxides' values were calculated beforehand in the DFT code, with the same PAW files. A threshold shift is the vacuum step of a blank, which is the same stack with a layer of HfO₂, less this stack's. The blank's layer has as many cations as this one. What HSE06 adds to the blank is taken from a blank with eight. No cell was tested for whether bonds still join the silica to the hafnia.", "check_against_measurements": "At this dose the method failed its check. With La, Al and Y, mean shifts from the blank were 0.165 V off, where predicting no shift gives 0.166, though the three came out in the measured order. From the stack with no layer, which wasn't the check's zero, they were 0.05 V off. The measured values were interpolated or scaled from other doses, and the other elements and quantities are unchecked at this one. No measured shift was compared for Tl.", "limits": "There is no silicon channel, gate metal or fixed charge, and the layer was put at the interface by hand. The potentials have no explicit long-range electrostatics. PET-MAD's energies favour large dipoles more than r²SCAN's do, so it probably exaggerates differences between layers. The slab's free faces can set its gap. The melt's height is fixed by an assumed volume for each oxide, which the added thickness mostly repeats.", "note": "This is one small glass. Its step scatters from glass to glass by 0.6 to 1.2 V, depending on the layer, so only the mean of many is a prediction. A state's shares are as the DFT code divides it among the atoms, and another division would give other shares.", "zero_of_the_shifts": "The blank only adds HfO₂ to HfO₂, which should shift nothing, yet its vacuum step lies 0.21 ± 0.05 V from that of the stack with no layer, for an unknown cause. So the zero of these shifts is unsure by about that much, and those from the blank were mostly more negative than the measured ones.", "threshold_shift_of_all_cells_V": {"mean": -0.675, "standard_error": 0.078, "cells": 127, "mean_from_the_stack_with_no_layer": -0.463}, "r2SCAN": {"vacuum_step_hafnia_less_silica_eV": -0.857, "slab_gap_eV": 3.741, "highest_filled_state_shares": {"O": 0.67, "Si": 0.02, "Hf": 0.02, "Tl": 0.28}, "lowest_empty_state_shares": {"O": 0.33, "Si": 0.02, "Hf": 0.06, "Tl": 0.6}, "threshold_shift_V": -1.514, "largest_force_left_eV_per_angstrom": 0.114, "dopants": {"Tl": {"effective_coordination_number": 3.28, "oxygen_bond_angstrom": 2.588, "share_of_its_oxygens_on_Si": 0.71, "share_of_its_oxygens_on_Hf": 0.64}}, "Si_O_Si_bridges": 43, "oxygens_on_one_Si": 10, "O_O_bonds": 0}, "structure_from_the_learned_potentials": {"cell_angstrom": [10.5, 10.5, 28.0], "elements": "O O Si O Si Si Si O O O O Si O O O O O O O Si O Si O Si O Si Si O O Si O Si O O O O O Si O O Si O Si Si O O Si O O O O Si Si O O O Si O Si O O O O O O O O Si O Si Si O O O O O Hf O O Hf Hf Hf O O Hf O O O O O Hf O O Hf Hf Hf Hf O O O O O Hf O Hf O O O Hf O O O O O O O Hf Hf Hf Hf Hf O Hf Hf O O O O O O Hf O O Hf O O O Hf O O Hf O O O Tl O O Tl Tl Tl", "tags": "101011100100100101101010100100100100001110111010000001001110011101100010112121111111211222211212121111211221211222221111112121111111211112211111111111", "positions_angstrom": [[3.463, 1.304, 9.905], [4.858, 1.587, 7.554], [4.911, 6.72, 9.436], [4.294, 5.002, 6.633], [0.798, 3.356, 11.984], [3.285, 2.168, 11.296], [5.783, 6.206, 13.725], [9.667, 4.363, 6.037], [8.791, 8.791, 8.18], [0.045, 2.025, 11.429], [9.619, 6.216, 7.7], [8.195, 3.984, 6.658], [4.266, 5.627, 10.461], [8.882, 0.385, 5.086], [7.023, 5.058, 6.302], [0.137, 4.799, 11.648], [2.601, 3.229, 5.821], [2.86, 1.075, 12.358], [8.238, 2.695, 10.604], [2.325, 1.642, 5.922], [2.201, 9.562, 16.52], [7.65, 1.052, 5.932], [2.843, 1.301, 14.855], [9.894, 7.629, 8.437], [4.325, 9.498, 11.808], [5.708, 5.776, 6.89], [1.197, 8.036, 6.161], [2.182, 3.342, 11.171], [0.794, 8.129, 7.758], [0.125, 5.529, 6.607], [8.514, 0.815, 12.398], [8.999, 10.402, 8.186], [2.305, 1.253, 7.525], [5.687, 5.028, 12.627], [0.942, 1.291, 5.179], [7.701, 0.554, 7.484], [5.988, 5.991, 8.477], [3.509, 1.893, 8.432], [5.632, 7.589, 12.948], [5.696, 7.83, 10.271], [5.192, 4.464, 11.199], [0.524, 9.231, 5.308], [5.635, 8.589, 11.685], [7.235, 10.497, 13.028], [3.446, 3.861, 14.424], [8.339, 3.732, 8.255], [2.248, 2.796, 14.684], [3.242, 3.494, 8.441], [4.696, 9.592, 6.998], [5.389, 7.23, 6.228], [7.774, 2.646, 5.879], [4.857, 0.524, 6.297], [4.173, 8.086, 6.906], [8.496, 5.371, 10.396], [3.883, 7.493, 8.399], [3.593, 0.827, 5.313], [7.861, 4.022, 9.792], [4.723, 6.254, 15.008], [9.718, 6.132, 11.162], [1.544, 5.079, 7.267], [6.196, 0.616, 5.398], [5.87, 0.774, 13.384], [6.293, 4.122, 10.082], [10.231, 7.212, 9.988], [0.556, 6.672, 5.54], [9.218, 0.409, 9.733], [4.616, 3.009, 11.551], [10.387, 0.167, 5.666], [2.803, 8.039, 6.045], [2.924, 4.26, 7.036], [9.103, 1.429, 11.016], [10.269, 0.291, 7.276], [5.038, 2.774, 19.637], [8.495, 1.02, 20.067], [6.099, 4.537, 21.09], [4.984, 9.999, 15.646], [1.824, 6.283, 22.067], [5.07, 6.278, 19.626], [1.929, 3.267, 16.266], [1.659, 6.378, 18.314], [6.743, 6.309, 16.49], [3.993, 10.469, 13.654], [3.168, 4.543, 18.202], [8.497, 8.042, 20.089], [9.509, 1.035, 21.845], [7.494, 2.838, 18.473], [10.016, 9.783, 17.435], [6.098, 1.036, 21.098], [8.295, 2.784, 22.192], [3.154, 8.035, 22.029], [6.987, 6.289, 20.472], [3.022, 1.106, 18.313], [7.574, 9.751, 18.341], [1.824, 9.78, 22.071], [4.092, 8.043, 20.156], [6.988, 2.786, 20.473], [1.513, 2.781, 18.302], [8.293, 6.279, 22.188], [7.659, 6.237, 18.411], [8.152, 7.909, 16.357], [3.195, 8.747, 14.196], [0.635, 8.057, 18.914], [9.511, 4.535, 21.832], [6.985, 9.457, 11.796], [6.968, 2.99, 16.648], [3.15, 1.033, 22.018], [0.073, 2.777, 21.129], [7.172, 6.071, 14.532], [6.988, 9.787, 20.476], [8.528, 4.517, 20.088], [2.59, 6.265, 20.2], [8.293, 9.781, 22.198], [0.072, 6.282, 21.132], [0.072, 9.781, 21.14], [6.097, 8.037, 21.099], [0.784, 4.53, 22.905], [4.074, 4.535, 20.15], [4.053, 1.032, 20.182], [6.923, 9.571, 16.259], [9.266, 4.621, 18.17], [3.629, 4.825, 16.164], [10.164, 6.312, 17.464], [9.51, 8.035, 21.841], [9.183, 8.031, 18.132], [3.152, 4.537, 22.017], [3.159, 8.015, 18.325], [0.58, 1.037, 18.856], [2.598, 9.801, 20.216], [8.183, 4.49, 16.382], [5.584, 4.516, 16.757], [3.634, 8.291, 16.062], [5.059, 9.811, 19.626], [0.784, 1.035, 22.914], [9.114, 0.956, 18.109], [7.703, 1.101, 16.438], [9.468, 6.969, 12.479], [0.7, 4.563, 18.884], [1.823, 2.782, 22.065], [0.783, 8.029, 22.912], [5.627, 7.934, 16.83], [1.586, 9.798, 18.325], [2.467, 6.451, 16.392], [9.958, 2.776, 17.559], [2.548, 2.82, 20.186], [2.132, 9.404, 10.649], [1.039, 3.109, 13.608], [7.714, 9.724, 14.383], [10.208, 8.973, 13.898], [4.443, 1.562, 16.63], [9.895, 5.611, 14.478]]}, "structure_after_r2SCAN": {"cell_angstrom": [10.5, 10.5, 28.0], "elements": "O O Si O Si Si Si O O O O Si O O O O O O O Si O Si O Si O Si Si O O Si O Si O O O O O Si O O Si O Si Si O O Si O O O O Si Si O O O Si O Si O O O O O O O O Si O Si Si O O O O O Hf O O Hf Hf Hf O O Hf O O O O O Hf O O Hf Hf Hf Hf O O O O O Hf O Hf O O O Hf O O O O O O O Hf Hf Hf Hf Hf O Hf Hf O O O O O O Hf O O Hf O O O Hf O O Hf O O O Tl O O Tl Tl Tl", "tags": "101011100100100101101010100100100100001110111010000001001110011101100010112121111111211222211212121111211221211222221111112121111111211112211111111111", "positions_angstrom": [[3.496, 1.335, 9.911], [4.858, 1.587, 7.554], [4.925, 6.746, 9.43], [4.294, 5.002, 6.633], [0.802, 3.4, 11.936], [3.278, 2.212, 11.286], [5.844, 6.298, 13.658], [9.667, 4.363, 6.037], [8.791, 8.791, 8.18], [0.072, 2.055, 11.387], [9.619, 6.216, 7.7], [8.195, 3.984, 6.658], [4.296, 5.668, 10.477], [8.882, 0.385, 5.086], [7.023, 5.058, 6.302], [0.114, 4.827, 11.601], [2.601, 3.229, 5.821], [2.808, 1.109, 12.321], [8.255, 2.73, 10.605], [2.325, 1.642, 5.922], [2.255, 9.717, 16.457], [7.65, 1.052, 5.932], [2.909, 1.438, 14.797], [9.894, 7.629, 8.437], [4.355, 9.588, 11.751], [5.708, 5.776, 6.89], [1.197, 8.036, 6.161], [2.178, 3.383, 11.111], [0.794, 8.129, 7.758], [0.125, 5.529, 6.607], [8.547, 0.866, 12.38], [8.999, 10.402, 8.186], [2.305, 1.253, 7.525], [5.774, 5.076, 12.598], [0.942, 1.291, 5.179], [7.701, 0.554, 7.484], [5.988, 5.991, 8.477], [3.509, 1.893, 8.432], [5.656, 7.657, 12.853], [5.717, 7.892, 10.205], [5.207, 4.49, 11.206], [0.524, 9.231, 5.308], [5.655, 8.67, 11.609], [7.235, 10.572, 12.958], [3.45, 4.005, 14.333], [8.339, 3.732, 8.255], [2.284, 2.92, 14.626], [3.242, 3.494, 8.441], [4.696, 9.592, 6.998], [5.389, 7.23, 6.228], [7.774, 2.646, 5.879], [4.857, 0.524, 6.297], [4.173, 8.086, 6.906], [8.453, 5.4, 10.374], [3.883, 7.493, 8.399], [3.593, 0.827, 5.313], [7.842, 4.036, 9.782], [4.779, 6.35, 14.924], [9.682, 6.153, 11.141], [1.544, 5.079, 7.267], [6.196, 0.616, 5.398], [5.878, 0.868, 13.279], [6.267, 4.088, 10.064], [10.221, 7.223, 9.98], [0.556, 6.672, 5.54], [9.227, 0.432, 9.719], [4.59, 3.062, 11.601], [10.387, 0.167, 5.666], [2.803, 8.039, 6.045], [2.924, 4.26, 7.036], [9.127, 1.464, 10.989], [10.269, 0.291, 7.276], [5.087, 2.933, 19.562], [8.532, 1.178, 19.991], [6.139, 4.695, 21.012], [5.01, 10.126, 15.594], [1.864, 6.441, 21.989], [5.12, 6.436, 19.546], [1.979, 3.394, 16.205], [1.709, 6.515, 18.24], [6.816, 6.446, 16.416], [4.011, 10.56, 13.614], [3.219, 4.695, 18.125], [8.536, 8.199, 20.014], [9.549, 1.192, 21.767], [7.552, 2.988, 18.388], [10.068, 9.932, 17.379], [6.137, 1.194, 21.02], [8.335, 2.942, 22.114], [3.194, 8.193, 21.951], [7.027, 6.447, 20.394], [3.064, 1.257, 18.229], [7.618, 9.903, 18.274], [1.864, 9.938, 21.993], [4.135, 8.199, 20.084], [7.028, 2.943, 20.395], [1.556, 2.925, 18.239], [8.333, 6.436, 22.11], [7.722, 6.386, 18.344], [8.204, 8.059, 16.293], [3.228, 8.842, 14.139], [0.682, 8.197, 18.853], [9.551, 4.693, 21.754], [7.006, 9.538, 11.717], [7.029, 3.131, 16.556], [3.19, 1.19, 21.94], [0.113, 2.934, 21.051], [7.241, 6.21, 14.456], [7.028, 9.944, 20.398], [8.562, 4.664, 20.014], [2.638, 6.42, 20.127], [8.333, 9.938, 22.12], [0.112, 6.44, 21.054], [0.111, 9.938, 21.062], [6.137, 8.194, 21.021], [0.824, 4.688, 22.827], [4.122, 4.694, 20.079], [4.099, 1.192, 20.111], [6.952, 9.707, 16.21], [9.319, 4.767, 18.106], [3.691, 4.944, 16.086], [10.223, 6.456, 17.391], [9.55, 8.193, 21.763], [9.241, 8.176, 18.068], [3.192, 4.694, 21.939], [3.203, 8.159, 18.249], [0.613, 1.19, 18.808], [2.644, 9.956, 20.14], [8.247, 4.643, 16.316], [5.654, 4.655, 16.676], [3.667, 8.411, 16.016], [5.104, 9.967, 19.541], [0.824, 1.193, 22.836], [9.164, 1.11, 18.038], [7.754, 1.236, 16.36], [9.422, 6.992, 12.449], [0.742, 4.708, 18.834], [1.863, 2.939, 21.987], [0.823, 8.187, 22.834], [5.673, 8.048, 16.749], [1.621, 9.947, 18.255], [2.526, 6.572, 16.321], [10.015, 2.925, 17.483], [2.599, 2.972, 20.113], [2.15, 9.457, 10.658], [1.053, 3.182, 13.561], [7.692, 9.802, 14.316], [10.132, 9.043, 13.784], [4.478, 1.689, 16.563], [10.007, 5.686, 14.461]]}, "run_times": ["melt and quench of 2 cells with the learned potential PET-MAD, 64 runs (150 atoms): 1,851 to 4,333 s each on 4 vCPUs (AMD EPYC, Intel Xeon).", "r²SCAN relaxation, 127 runs (150 atoms): 107 to 1,980 s each on 16 vCPUs (AMD EPYC, Intel Xeon).", "HSE06 single point, 4 runs (150 atoms): 478 to 861 s each on 16 vCPUs (AMD EPYC, Intel Xeon)."]}